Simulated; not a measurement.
{"formula": "KPd2P2", "space_group": "C2/m", "property": "plasma frequency and Fermi velocity", "method": {"name": "r²SCAN", "program": "The DFT code and BoltzTraP2 26.3.1", "known_error": "In our tests on 28 metals, its plasma frequencies missed the measured ones by 13% in the median and were mostly too high, most of all in the magnets Fe and FeSn, at 1.7 and 2.6 times the measured."}, "notes": ["BoltzTraP2 interpolated the bands from 1369 irreducible k-points. The sums over the Fermi surface are at 300 K, without spin–orbit coupling. The plasma frequency is Drude's, unscreened. All electrons are taken to have one mean free path λ, which isn't calculated. Correlations that make electrons heavier are left out."], "structure": {"cell": {"a": 5.428, "b": 7.006, "c": 6.35, "beta": 111.46}, "sites": [["K", "2a", 0, 0, 0], ["Pd", "4h", 0, 0.1948, 0.5], ["P", "4i", 0.3842, 0, 0.6264]], "relaxed_in": "r²SCAN", "starting_structure": "a calculated one from the Alexandria database"}, "values": {"plasma_frequency_eV": 3.47, "rms_fermi_velocity_1e5_m_per_s": 6.09, "resistivity_times_mean_free_path_1e-16_ohm_m2": 27.1, "lowest_plasma_frequency_eV": 0.51, "highest_plasma_frequency_eV": 4.75, "resistivity_times_mean_free_path_along_best_axis_1e-16_ohm_m2": 14.9, "resistivity_times_mean_free_path_along_worst_axis_1e-16_ohm_m2": 604}, "ground_state": {"method": "r²SCAN", "program": "dft", "energy_above_hull_meV_per_atom": 1, "magnetic_order": "none"}, "notes_on_the_results": {"notes": ["The plasma frequency is 4.75 eV along a, 3.63 along b and 0.51 normal to the ab plane, with a root mean square of 3.47. On their own k-mesh, these sums have 0.28 states per eV and atom at the Fermi level.", "The resistivity times λ is 14.9 × 10⁻¹⁶ Ω m² along a, 23.9 along b and 604 normal to the ab plane, with a harmonic mean of 27.1."]}, "run_times": {"this_property": ["r²SCAN single point with band energies (5 atoms, 384 k-points, bands at 196 k-points): 9 s on 4 vCPUs (AMD EPYC).", "r²SCAN single point with band energies, 4 runs (5 atoms, 384 k-points): from 7 s (bands at 320 k-points) to 15 s (bands at 1,369 k-points) on 16 vCPUs (Intel Xeon), summing to 42 s.", "BoltzTraP2, band interpolation and Boltzmann transport, 3 runs (5 atoms): from 5 s (2 bands, 498 irreducible k-points) to 9 s (3 bands, 1,369 irreducible k-points) on 4 vCPUs (AMD EPYC), summing to 20 s.", "Together these used 13 vCPU-minutes."]}}